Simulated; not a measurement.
{"formula": "KVCl2F2", "space_group": "Cmmm", "property": "altermagnetism and spin splitting", "method": {"name": "r²SCAN+U (U = 1 eV on V)", "program": "dft", "known_error": "Its classing of a given order agreed with a second analysis for all 137 antiferromagnets in our tests, so it is as sure as the calculated order and structure."}, "notes": ["In the calculated order, spins are opposed in half of the V–V pairs at 3.87 Å and in all at 5.47 Å. The real crystal's pattern can be another.", "The remaining notes are on the crystal's structure and ground state.", "In our tests on five chlorides and bromides, the gap in r²SCAN with a U was up to 1.5 eV too narrow. We have tested no fluoride, whose gap may be several eV too narrow.", "r²SCAN+U can choose the wrong magnetic order, or give one to a crystal that really has none.", "With a U, an order of the d orbitals can distort a crystal far more than it really does."], "values": {"is_altermagnet": false, "largest_spin_moment_within_a_sphere_μB": 1.53, "best_other_order_less_best_altermagnet_meV_per_magnetic_atom": -3.6}, "structure": {"cell": {"a": 7.726, "b": 7.754, "c": 8.159}, "sites": [["K", "2a", 0, 0, 0], ["K", "2b", 0.5, 0, 0], ["V", "4f", 0.25, 0.25, 0.5], ["Cl", "8m", 0.25, 0.25, 0.2068], ["F", "4h", 0.2267, 0, 0.5], ["F", "4j", 0, 0.273, 0.5]], "relaxed_in": "r²SCAN+U (U = 1 eV on V)", "starting_structure": "a calculated one, made by putting other elements into a structure from the Materials Project or the Crystallography Open Database and relaxing it with the learned potential PET-OMat"}, "ground_state": {"method": "r²SCAN+U", "program": "dft", "energy_above_hull_meV_per_atom": 13, "magnetic_order": "antiferromagnetic"}, "notes_on_the_results": {"notes": ["It isn't an altermagnet, since a translation takes one spin's atoms to the other's, which makes the two spins' bands the same at every k-point. Of the orders that were searched, the best altermagnet lies 3.6 meV per V higher. That compares the best order of each sort on the structure and k-points of the search's rougher runs, and so leaves out what each gains by relaxing.", "The remaining notes are on the crystal's structure and ground state.", "The crystal's structure is within 0.1 Å of space group P4/mbm.", "The crystal's relaxation began in space group P4/mbm with 12 atoms in the primitive cell, and didn't keep that symmetry."]}}